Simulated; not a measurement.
{"formula": "Mn4SnH2Si4B2O18", "space_group": "P-1", "property": "Bader charges", "method": {"name": "r²SCAN+U (U = 1.7 eV on Mn), with Bader's analysis of the density", "program": "our DFT code", "known_error": "In our tests on over 100 crystals, our DFT code's and VASP's mean charges of an element differed by 0.01 e in the median, and by about 0.3 e at most, in perchlorates, where our DFT code's match a calculation with all the electrons."}, "notes": ["Sites are numbered by element in the order of the structure's list, and are given only where an element's atoms differ by 0.05 e or more.", "A Bader charge is not an oxidation state: in a salt it's usually smaller, and in an alloy it also counts how the atoms share the space.", "Our own script averages the atoms' charges, and gives any maximum of the density on a bond between two like atoms of a non-metal or metalloid to those atoms.", "The values leave out spin–orbit coupling.", "The remaining notes are on the crystal's structure and ground state.", "In our tests on oxides of divalent Mn or Ni, the gap in r²SCAN with a U was mostly too narrow, by up to 1.8 eV.", "r²SCAN+U can choose the wrong magnetic order, or give one to a crystal that really has none."], "structure": {"cell": {"a": 6.99, "b": 7.37, "c": 7.678, "alpha": 78.27, "beta": 62.97, "gamma": 76.93}, "sites": [["Mn", "2i", 0.0415, 0.2878, 0.2638], ["Mn", "2i", 0.4547, 0.7234, 0.7357], ["Sn", "1a", 0, 0, 0], ["H", "2i", 0.3291, 0.9516, 0.3412], ["Si", "2i", 0.246, 0.6743, 0.2226], ["Si", "2i", 0.3168, 0.3269, 0.7572], ["B", "2i", 0.1795, 0.1239, 0.5686], ["O", "2i", 0.0239, 0.7472, 0.4101], ["O", "2i", 0.1464, 0.9571, 0.709], ["O", "2i", 0.1574, 0.2204, 0.963], ["O", "2i", 0.2495, 0.55, 0.734], ["O", "2i", 0.2507, 0.8052, 0.0223], ["O", "2i", 0.2824, 0.4552, 0.2065], ["O", "2i", 0.2815, 0.0839, 0.3606], ["O", "2i", 0.3332, 0.2291, 0.5765], ["O", "2i", 0.4354, 0.7254, 0.2639]], "relaxed_in": "r²SCAN+U (U = 1.7 eV on Mn)", "starting_structure": "a measured one from the Crystallography Open Database"}, "values": {"mean_charges_e": {"Mn": 1.59, "Sn": 2.63, "H": 0.64, "Si": 3.33, "B": 2.44, "O": -1.58}, "charges_of_unlike_sites_e": {"O1": -1.66, "O2": -1.5, "O3": -1.55, "O4": -1.59, "O5": -1.54, "O6": -1.6, "O7": -1.45, "O8": -1.65, "O9": -1.69}, "mean_basin_volumes_Å3": {"Mn": 11.0, "Sn": 9.6, "H": 1.5, "Si": 2.8, "B": 1.2, "O": 15.0}}, "ground_state": {"method": "r²SCAN+U", "program": "our DFT code", "energy_above_hull_meV_per_atom": 0, "magnetic_order": "ferrimagnetic"}, "notes_on_the_results": {"notes": ["The remaining notes are on the crystal's structure and ground state.", "Its opposed Mn moments are equal, as in an antiferromagnet, and it counts as ferrimagnetic only because no symmetry relates their sites."]}, "run_times": {"this_property": ["Our DFT code, r²SCAN+U single point with Bader charges (31 atoms, 120 k-points, spin-polarised): 83 s on 16 vCPUs (AMD EPYC)."]}}